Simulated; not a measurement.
{"formula": "HfZnGe", "space_group": "I4/mmm", "property": "orbital make-up of the electronic states", "method": {"name": "r²SCAN, with Löwdin's projections of the states", "program": "our DFT code", "known_error": "In our tests on 61 crystals, our DFT code and VASP agreed within 0.05 eV on a centre and 1 point on a share nine times in ten, but another choice of orbitals often changes a share by 10 to 60% of itself, and typically moves a centre by 0.1 eV, or by 0.3 for an early metal's d and 0.7 for a metal's p."}, "notes": ["Our DFT code projects the states on free atoms' orbitals, made orthogonal by Löwdin's method, and our own script averages over energy, so counts and shares are approximate.", "A shell's centre is the mean energy of the middle 80% of its filled states, over all its element's atoms, and its marks are the means around their 10% and 90% points. Its count includes its share of the bonds, so a formally empty shell has one too.", "In our tests against measurement (in arXiv:1505.05245 and arXiv:2007.11150), r²SCAN put the d states of Zn and Cd 1.6 to 3.2 eV too high.", "Energies are from the Fermi level, and states are counted down to −17 eV. A shell may have gaps between its marks, so its centre is a mean and needn't be a level. Weight in a distant band can pull a mark far out, and the centre too.", "Densities of states are of both spins, and are converged to about 5%, except beside narrow peaks and in dips. Those at the Fermi level are averaged over about 0.1 eV, so beside a steep edge they take in its tail.", "The rest of the states lies in shells that aren't named, such as most elements' outer s, or in no orbital, as between the atoms. Most metals' empty p shells aren't projected on, so their neighbours' counts and shares take in part of that weight.", "These states are calculated without spin–orbit coupling, which would split Hf 5d."], "values": {"filled_shells": {"Hf 5d": {"electrons_per_atom": 3.4, "centre_eV": -3.03, "lower_mark_eV": -7.9, "upper_mark_eV": -0.7}, "Zn 3d": {"electrons_per_atom": 9.9, "centre_eV": -8.25, "lower_mark_eV": -8.7, "upper_mark_eV": -7.8}, "Ge 4s": {"electrons_per_atom": 1.4, "centre_eV": -9.77, "lower_mark_eV": -11.4, "upper_mark_eV": -5.7}, "Ge 4p": {"electrons_per_atom": 3.3, "centre_eV": -3.89, "lower_mark_eV": -7.3, "upper_mark_eV": -1.6}}, "states_at_the_fermi_level_per_eV_per_atom": 0.33, "mean_states_per_eV_per_atom_in_ranges_from_the_fermi_level": {"−1.5 to 0 eV": 0.25, "−0.3 to 0 eV": 0.32, "0 to 0.3 eV": 0.31, "0 to 1.5 eV": 0.45}, "shares_at_the_fermi_level_percent": {"Hf 5d": 58, "Ge 4p": 25, "Ge 4s": 2, "Zn 3d": 1, "the rest": 15}, "states_at_the_fermi_level_per_eV_per_atom_of_its_element": {"Hf 5d": 0.57, "Zn 3d": 0.012, "Ge 4s": 0.015, "Ge 4p": 0.24}}, "structure": {"cell": {"a": 3.855, "c": 13.664}, "sites": [["Hf", "4e", 0, 0, 0.1634], ["Zn", "4c", 0, 0.5, 0], ["Ge", "4e", 0, 0, 0.3589]], "relaxed_in": "r²SCAN", "starting_structure": "a guess, made by putting other elements into another crystal's structure, and relaxing or resizing it with learned potentials"}, "ground_state": {"method": "r²SCAN", "program": "our DFT code", "energy_above_hull_meV_per_atom": 0, "magnetic_order": "none"}, "notes_on_the_results": {"notes": ["Within 1.5 eV of the Fermi level the density of states, per eV and atom and averaged over about 0.1 eV, is highest (0.57) at +0.95 eV. Within 1.5 eV of the Fermi level it is lowest (0.20) at −0.65 eV."]}, "run_times": {"this_property": ["Our DFT code, r²SCAN single point with density of states (6 atoms, 10×10×10 k-mesh, 18×18×18 k-mesh for the density of states): 20 s on 16 vCPUs (AMD EPYC)."]}}